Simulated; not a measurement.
{"formula": "MoCrCo", "space_group": "Imma", "property": "optical response and colour of a metal", "method": {"name": "r²SCAN", "program": "dft", "known_error": "In our tests on 21 metals, its reflectance near 633 nm missed the measured one by 4 percentage points in the median, but by 19 to 28 in copper, TiN and AuAl₂, and in an earlier test by 38 in VN."}, "notes": ["The spectrum is that of independent particles, without local fields or spin–orbit coupling. The free electrons' damping isn't calculated, but taken as 0.1 eV. The transitions between bands are smeared by 0.1 eV, and their lifetimes, which would smooth peaks and dips, are left out.", "A reflectance is a flat surface's at normal incidence, and the colour is that of its mirror reflection in daylight. They and ε are means over polarisations. The film is free-standing and has that mean ε, and the sunlight is AM1.5G. The sphere is far smaller than the wavelength, and a value for a range is a mean over photon energy. The dip is the lowest clear local minimum from 390 to 750 nm, and its place is only rough.", "These are the figures of the magnetic order that is given, and can change much with that order. The plasma energy and colour can be far off if the moments are false. Its magnetic order, with its orbitals, has less symmetry than the structure, and so adds to any difference between polarisations. Domains, or warmth, would average that part out.", "The lowest plasmon is taken as the first energy at which ε₁ rises through zero with an ε₂ under 2, or under 5 if that zero is sharp. The strongest peak of energy loss can lie far higher. Over 8 eV ε₁ often grazes zero, so the plasmon can be many eV wide, and another zero could have counted. Its energy hasn't been tested against measurement.", "The remaining notes are on the crystal's structure and ground state.", "r²SCAN puts the magnetic metals Cr, Fe and Co too low in energy beside many of their compounds, so one that has been made can seem unstable, most of all where that element is among its competing phases.", "r²SCAN can give a metal moments that are too large, or that the real one lacks, and can choose the wrong order."], "caution": "The crystal's structure or ground state is in some doubt; see the notes after the results.", "values": {"unscreened_plasma_energy_of_free_electrons_eV": 3.29, "least_unscreened_plasma_energy_over_polarisations_eV": 3.18, "polarisation_of_plasmon_and_onset": "none, as they are those of the mean ε", "lowest_plasmon_eV": 10.29, "interband_onset_eV": null, "reflectance_percent": {"450 nm": 60, "550 nm": 62, "633 nm": 65, "650 nm": 65}, "permittivity_at_633_nm": {"ε1": -2.8, "ε2": 39}, "dip_in_reflectance": {"wavelength_nm": 470, "reflectance_percent": 60}, "interband_ε2": {"0.5 eV": 103, "0.75 eV": 77, "1 eV": 59, "1.25 eV": 52, "1.5 eV": 52, "2 eV": 38, "3 eV": 29, "5 eV": 11}, "plasmonic_quality_−ε1/ε2_at_633_nm": 0.07, "colour_CIELAB": {"L*": 83, "a*": 1, "b*": 2, "C*": 2}, "sunlight_absorbed_by_an_opaque_piece_percent": 35, "daylight_through_a_10_nm_film_percent": 12, "width_of_hyperbolic_range_eV": 0.0, "absorption_of_a_small_sphere_in_water_um2_per_um3": {"400 to 700 nm": 8.2, "700 to 1350 nm": 2.6}, "mean_interband_ε2_from_800_to_2500_nm": 65}, "structure": {"cell": {"a": 4.615, "b": 4.839, "c": 6.707}, "sites": [["Mo", "4e", 0, 0.25, 0.6253], ["Cr", "4c", 0.25, 0.25, 0.25], ["Co", "4a", 0, 0, 0]], "relaxed_in": "r²SCAN", "starting_structure": "a calculated one from the Alexandria database"}, "ground_state": {"method": "r²SCAN", "program": "dft", "energy_above_hull_meV_per_atom": 171, "magnetic_order": "antiferromagnetic"}, "notes_on_the_results": {"notes": ["The free electrons' plasma energy is 3.29 eV (3.2 along a, 3.3 along b and 3.4 along c). The mean ε₁ first rises through zero at 0.46 eV, but with an ε₂ of 121 that is too damped to count as a plasmon. The lowest zero that is sharp, or has little loss, is the plasmon at 10.29 eV.", "The mean ε₂ of the transitions between bands is already over 1 at 0.3 eV, the lowest energy that is looked at, so no onset is given. A clear window, in which it stays under 1 just above the plasmon, is looked for only where the plasmon lies under 5 eV.", "At 633 nm, by axis, ε is 0.65 + 42i along a, −4.8 + 35i along b and −4.3 + 40i along c.", "The absorption of a small sphere of it in water has no strong, clear peak between 0.5 and 5 eV, but rises to 32 μm² per μm³ by 5 eV. The sphere's plasmon needs ε₁ near −3.5 and a small ε₂.", "From 1.54 eV to 2.05 eV, ε₁ is negative for one polarisation and positive for another, and that is the widest of several such stretches. But to count as hyperbolic it has to be larger in size than ε₂ in both, and no such range is 0.05 eV wide. Within that stretch it comes nearest at 1.68 eV, where ε is 3.2 + 48i along a, −2.9 + 46i along b and 0.81 + 53i along c.", "The remaining notes are on the crystal's structure and ground state.", "In its magnetic order, a distortion strains the crystal by up to 0.3%, which is averaged out in the structure that is given."]}, "run_times": {"this_property": ["r²SCAN single point with independent-particle optics (6 atoms, 1,210 k-points, 101 bands, k·p interpolation between the k-points, spin-polarised): 2.1 min on 16 vCPUs (AMD EPYC)."]}}